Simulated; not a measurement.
{"subject": "A step of wet etching: the Si–H bond of Si(OH)–H on an edge of a ten-atom cage cut from silicon and capped with H, as on a (100) face, attacked in water by HO₂⁻, as an oxidant, with 3 further water molecules", "context": "The cluster is a free molecule that stands for one site of silicon, with no lattice to hold it. The etchant is met in the SC-1 clean. Clusters and etchants are crossed systematically, so this needn't be a workable etch, and one step's rate isn't a film's etch rate.", "cluster_smiles": "O[Si:1]1([H:2])[SiH]2[SiH2][SiH]3[SiH2][SiH]([SiH2]2)[SiH2][SiH]1[SiH2]3", "etchant_smiles": "[O-:3][OH:4]", "numbered_atoms": "1 is the centre, 2 leaves it, and 3 or an atom like it attacks, and parts from 4. Protons on N, O, S and halogens are free to move, so the names are of the starting forms.", "total_charge": -1, "method": {"search": "A learned potential (OrbMol-v2), with a correction for the solvent that we fitted to DFT, searched at random for the complexes, intermediates and saddles, with protons passing directly or by way of the other molecules. It kept only paths on which the named etchant breaks the named bond, though a water may bind the centre too, and which leave the cluster's other bonds whole. So an attack by another of the molecules, on another bond or on a capping group may be faster. Most of that search ran on a quicker network that we taught to copy the potential, which then refined the lowest. All structures are closed shells, so no path by way of radicals, or of the solid's own electrons and holes, was searched.", "structures_and_vibrations": "B3LYP-D4 in PySCF, in a C-PCM continuum of water with SMD's radii (but at least 2 Å for metals), then converged the lowest candidates, followed each saddle downhill to both its ends by relaxations in short steps, and gave the vibrations, by differences of its forces. Its basis is def2-SVP on H to F, and def2-TZVP on heavier atoms without the main groups' f functions, with diffuse functions on N, chalcogens and halogens. Every structure, vibration and energy here is from DFT or beyond. ", "energies": "Final energies are single points by PySCF, in the def2-TZVPD basis with density fitting, in SMD's continuum of water at 25 °C, with SMD18's radii for Br and I and at least 2 Å for each metal. Elements past Kr have def2's scalar-relativistic core potentials, and there is no other relativity, no spin–orbit coupling and no counterpoise correction. The second continuum is C-PCM, with 1.2 times the van der Waals radii (1.32 Å for H, and at least 2.4 Å for metals) and no surface tensions. The values in a vacuum are on the same structures. There most ions with two or more negative charges don't bind their last electrons, which only the basis holds in. CCSD(T) is a composite estimate of its basis limit in a vacuum, with ωB97M-V's solvation energy added: Hartree–Fock in quadruple zeta, MP2's correlation extrapolated from triple and quadruple zeta (both by PySCF), and Psi4's DLPNO-CCSD(T) less its local MP2 in triple zeta, with its normal cut-offs, but for a tight one on pairs and looser ones on triples. The bases are jun-cc-pV(n+d)Z for H, B to F and Al to Cl, cc-pwCVnZ for the d block, and aug-cc-pwCVnZ less its highest diffuse shell for the heavier p block, with core potentials from Cu on. The d block's outer cores and the heavier p block's d shells are correlated, and other cores are frozen. On 14 small reactions of ours, the local approximation was 0.014 eV (0.6% of their mean size) from canonical CCSD(T) on average, and at most 0.04 eV (3%), and bound every complex a little too weakly.", "charges_and_bond_orders": "Charges, Wiberg's bond orders (both in intrinsic atomic orbitals) and frontier levels are ωB97M-V's in SMD. Atoms are numbered by their lines in that point's own structure, and angles are in degrees.", "free_energies": "A free energy adds to each method's energy the zero-point and thermal terms of a rigid rotor and harmonic oscillator, with Grimme's free-rotor entropy for soft modes, at 1 mol/L. Each state is the lowest arrangement that was found for it, with no symmetry number or entropy of conformers, so values are for one bond. Changes of conformer and of hydrogen bonds, the moves of protons away from an intermediate's centre or within the reactants' and products' complexes, and a metal's uptake of water are all taken to be fast.", "barriers_and_rates": "The barrier is the largest rise in free energy along the path, from the separate reactants, their complex, or any intermediate that is reached before that rise's top. B3LYP-D4, with estimated thermal terms, judges which minima off the path are so reached. But where such a minimum seemed deep enough to raise the barrier, and its way in lay within about 30 kJ/mol of that top, ωB97M-V at 25 °C settles it for all methods. Every method's barrier is along the path that is lowest by ωB97M-V, which needn't be its own lowest. Rates are Eyring's, with no tunnelling or recrossing. The continuum is that of pure water at 25 °C at every temperature, which is a rough stand-in for a hot or concentrated bath, and its own entropy is counted in the energy. Bringing molecules together costs a gas's entropy here, so a barrier from the separate reactants probably grows too fast with temperature, by roughly 15 kJ/mol in 100 K, and these rates give no reliable activation energy."}, "known_errors": "These calculations missed their check against measurements, in every method. On 31 measured rates of molecules in water, ωB97M-V's barriers are 13 kJ/mol (17%) off on average, which is over a hundredfold in rate. It orders 49 of 53 clearly different pairs of molecules' rates rightly, but its differences are about as far off as the measured ones are large. Against 19 etch rates of Si, Ge and their compounds, each taken as one site's barrier, it's 27 kJ/mol (30%) off, and orders only 16 of 21 clear pairs rightly, so it doesn't predict selectivities. Its 22 activation energies are 30 kJ/mol (51%) too low on average. No molecule tested an oxidation, fluoride's attack on Si, or any bond of Si or Ge but Si–O, and nothing tested HfO₂, ZrO₂, a low-k film or any III–V compound but AlN. For Si–Si and Si–H bonds, ωB97M-V's barriers are 4 kJ/mol (5%) off on average against five etch rates of silicon, in baths with no oxidant. In our oxidations by peroxides, ωB97M-V is on average 14 kJ/mol (about 12% of the barrier) above CCSD(T) at 100 highest saddles whose O–O is over 1.7 Å, by up to 49, but on average level with it at 292 shorter ones. So a barrier with a long O–O is probably too high, and its choice between two mechanisms with unlike O–O lengths is unreliable. The products' complex is the lowest oxidised form that was found, which may lie further steps beyond the last saddle. In our own tests, three new searches in place of the one, with an earlier and less thorough way of following them up, moved 102 barriers by 4 kJ/mol (6%) on average, 13 of them by over 10, and by at most 26. Converging and vibrating the structures again in a triple-zeta basis on every atom moved 21 smaller cases' barriers by 1.2 kJ/mol (1.4%) on average, and by at most 4. The forces leave out the grid's response. Adding it, on a finer grid, moved 34 structures' free energies by 0.3 kJ/mol on average (0.4% of a typical barrier), and by at most 3.", "separate_reactants": {"about": "The zero of every level is the cluster alone at 1 mol/L, and the etchant together with its waters at 1 mol/L, each in the continuum. The etchant's waters are arranged as in a further search, for forms with fewer hydrogen bonds, whose softer vibrations lower the free energy. ", "cluster": {"centre": "Si2", "centre's_charge": 0.74, "centre's_neighbours": [{"atoms": "Si2–H13", "group": "H, which leaves", "length_ang": 1.492, "bond_order": 0.9, "charge": -0.15}, {"atoms": "Si2–O1", "group": "OH", "length_ang": 1.675, "bond_order": 0.75, "charge": -0.9, "hydrogen_bonds_accepted": 0, "angle_from_the_leaving_atom": 110}, {"atoms": "Si2–Si3", "group": "SiH(Si)(Si)", "length_ang": 2.344, "bond_order": 0.97, "charge": 0.01, "angle_from_the_leaving_atom": 110}, {"atoms": "Si2–Si10", "group": "SiH(Si)(Si)", "length_ang": 2.351, "bond_order": 0.94, "charge": -0.02, "angle_from_the_leaving_atom": 109}], "highest_filled_eV": -9.195, "lowest_empty_eV": 0.374}, "etchant_with_its_waters": {"molecules": "HO₂⁻ + 3 H₂O", "highest_filled_eV": -8.871, "imaginary_modes_counted_as_real_per_cm": ["54i"]}}, "mechanism": "oxidation in several steps", "lowest_path_found": [{"point": "the reactants' complex", "molecules": "Si₁₀H₁₅O⁻ + H₂O₂ + 3 H₂O", "free_energy_at_25_C_kJ_per_mol": {"ωB97M-V": 1.1, "PBE0-D3(BJ)": -4.1, "r²SCAN-D4": -7.6, "LC-ωPBE-D3(BJ)": 6.4, "ωB97M-V in C-PCM": -4.5}, "energy_without_thermal_terms_by_ωB97M-V_kJ_per_mol": -76.1, "centre": "Si2", "centre's_charge": 0.78, "centre's_neighbours": [{"atoms": "Si2–H3", "group": "H, which leaves", "length_ang": 1.501, "bond_order": 0.88, "charge": -0.18}, {"atoms": "Si2–O1", "group": "O", "length_ang": 1.617, "bond_order": 0.9, "charge": -1.01, "hydrogen_bonds_accepted": 3, "angle_from_the_leaving_atom": 112}, {"atoms": "Si2–Si4", "group": "SiH(Si)(Si)", "length_ang": 2.363, "bond_order": 0.92, "charge": -0.04, "angle_from_the_leaving_atom": 106}, {"atoms": "Si2–Si11", "group": "SiH(Si)(Si)", "length_ang": 2.363, "bond_order": 0.91, "charge": -0.04, "angle_from_the_leaving_atom": 106}]}, {"point": "saddle 1", "what": "Between the two ends of its descents, Si2–O13 forms.", "unstable_mode_per_cm": "116i", "that_mode_mostly_changes": ["Si2–O13"], "free_energy_at_25_C_kJ_per_mol": {"ωB97M-V": 30.8, "PBE0-D3(BJ)": 42.0, "r²SCAN-D4": 31.7, "LC-ωPBE-D3(BJ)": 42.1, "ωB97M-V in C-PCM": 28.2}, "energy_without_thermal_terms_by_ωB97M-V_kJ_per_mol": -53.3, "centre": "Si2", "centre's_charge": 0.76, "centre's_neighbours": [{"atoms": "Si2–H3", "group": "H, which leaves", "length_ang": 1.52, "bond_order": 0.82, "charge": -0.22}, {"atoms": "Si2–O1", "group": "OH", "length_ang": 1.686, "bond_order": 0.73, "charge": -0.88, "hydrogen_bonds_accepted": 1, "angle_from_the_leaving_atom": 95}, {"atoms": "Si2–Si4", "group": "SiH(Si)(Si)", "length_ang": 2.354, "bond_order": 0.92, "charge": -0.01, "angle_from_the_leaving_atom": 96}, {"atoms": "Si2–Si11", "group": "SiH(Si)(Si)", "length_ang": 2.347, "bond_order": 0.93, "charge": 0.0, "angle_from_the_leaving_atom": 100}, {"atoms": "Si2–O13", "group": "O(O)", "length_ang": 2.319, "bond_order": 0.2, "charge": -0.55, "hydrogen_bonds_accepted": 2, "angle_from_the_leaving_atom": 173}]}, {"point": "intermediate 1", "what": "an adduct", "molecules": "Si₁₀H₁₇O₃⁻ + 3 H₂O", "free_energy_at_25_C_kJ_per_mol": {"ωB97M-V": 11.0, "PBE0-D3(BJ)": 18.2, "r²SCAN-D4": 7.6, "LC-ωPBE-D3(BJ)": 26.3, "ωB97M-V in C-PCM": 0.0}, "energy_without_thermal_terms_by_ωB97M-V_kJ_per_mol": -72.0, "centre": "Si2", "centre's_charge": 0.86, "centre's_neighbours": [{"atoms": "Si2–H3", "group": "H, which leaves", "length_ang": 1.557, "bond_order": 0.75, "charge": -0.28}, {"atoms": "Si2–O1", "group": "OH", "length_ang": 1.724, "bond_order": 0.65, "charge": -0.87, "hydrogen_bonds_accepted": 1, "angle_from_the_leaving_atom": 90}, {"atoms": "Si2–Si4", "group": "SiH(Si)(Si)", "length_ang": 2.366, "bond_order": 0.89, "charge": -0.02, "angle_from_the_leaving_atom": 94}, {"atoms": "Si2–Si11", "group": "SiH(Si)(Si)", "length_ang": 2.385, "bond_order": 0.86, "charge": -0.03, "angle_from_the_leaving_atom": 91}, {"atoms": "Si2–O13", "group": "O(O)", "length_ang": 1.843, "bond_order": 0.45, "charge": -0.55, "hydrogen_bonds_accepted": 1, "angle_from_the_leaving_atom": 172}]}, {"point": "saddle 2", "what": "Between the two ends of its descents, H3–O13 forms, Si2–H3 breaks, O13–O14 breaks and H18 moves from O1 to O14.", "unstable_mode_per_cm": "653i", "that_mode_mostly_changes": ["H3–O13", "O13–O14"], "free_energy_at_25_C_kJ_per_mol": {"ωB97M-V": 62.3, "PBE0-D3(BJ)": 47.5, "r²SCAN-D4": 14.1, "LC-ωPBE-D3(BJ)": 87.7, "ωB97M-V in C-PCM": 56.7}, "energy_without_thermal_terms_by_ωB97M-V_kJ_per_mol": -10.9, "centre": "Si2", "centre's_charge": 0.93, "centre's_neighbours": [{"atoms": "Si2–H3", "group": "H, which leaves", "length_ang": 1.626, "bond_order": 0.53, "charge": -0.16}, {"atoms": "Si2–O1", "group": "OH", "length_ang": 1.727, "bond_order": 0.6, "charge": -0.91, "hydrogen_bonds_accepted": 1, "angle_from_the_leaving_atom": 156}, {"atoms": "Si2–Si4", "group": "SiH(Si)(Si)", "length_ang": 2.356, "bond_order": 0.89, "charge": -0.03, "angle_from_the_leaving_atom": 95}, {"atoms": "Si2–Si11", "group": "SiH(Si)(Si)", "length_ang": 2.368, "bond_order": 0.88, "charge": -0.04, "angle_from_the_leaving_atom": 90}, {"atoms": "Si2–O13", "group": "O(O)", "length_ang": 1.726, "bond_order": 0.62, "charge": -0.57, "hydrogen_bonds_accepted": 1, "angle_from_the_leaving_atom": 62}], "other_changing_bonds": [{"atoms": "H3–O13", "length_ang": 1.717, "bond_order": 0.21}, {"atoms": "O13–O14", "length_ang": 1.712, "bond_order": 0.71}]}, {"point": "the products' complex", "molecules": "Si₁₀H₁₅O₂⁻ + 4 H₂O", "free_energy_at_25_C_kJ_per_mol": {"ωB97M-V": -438.2, "PBE0-D3(BJ)": -435.6, "r²SCAN-D4": -439.3, "LC-ωPBE-D3(BJ)": -435.9, "ωB97M-V in C-PCM": -439.6}, "energy_without_thermal_terms_by_ωB97M-V_kJ_per_mol": -514.9, "centre": "Si2", "centre's_charge": 1.14, "centre's_neighbours": [{"atoms": "Si2–H3", "group": "H(O), which leaves", "length_ang": 3.935, "bond_order": 0, "charge": 0.41}, {"atoms": "Si2–O1", "group": "OH", "length_ang": 1.672, "bond_order": 0.73, "charge": -0.93, "hydrogen_bonds_accepted": 0}, {"atoms": "Si2–Si4", "group": "SiH(Si)(Si)", "length_ang": 2.362, "bond_order": 0.89, "charge": -0.05}, {"atoms": "Si2–Si11", "group": "SiH(Si)(Si)", "length_ang": 2.373, "bond_order": 0.86, "charge": -0.08}, {"atoms": "Si2–O13", "group": "O", "length_ang": 1.607, "bond_order": 0.92, "charge": -1.02, "hydrogen_bonds_accepted": 3}], "imaginary_modes_counted_as_real_per_cm": ["46i"]}], "barrier": {"at_25_C_kJ_per_mol": {"ωB97M-V": 62.3, "PBE0-D3(BJ)": 51.6, "r²SCAN-D4": 39.3, "LC-ωPBE-D3(BJ)": 87.7, "ωB97M-V in C-PCM": 61.2}, "range_over_the_methods_kJ_per_mol": 48.4, "that_range_as_percent_of_ωB97M-V's_barrier": 78, "by_ωB97M-V_it_runs": "from the separate reactants to saddle 2", "its_parts_by_ωB97M-V_kJ_per_mol": {"energy_in_a_vacuum": -107.2, "the_continuum": 96.3, "zero_point_energy": 9.1, "thermal_enthalpy": -4.1, "minus_T_times_entropy": 68.2}, "the_same_rise_by_the_structures'_B3LYP-D4_kJ_per_mol": 60.1}, "rates": [{"celsius": 25, "barrier_by_ωB97M-V_kJ_per_mol": 62.3, "log10_of_the_rate_per_second_with_1_mol_per_L_of_etchant": {"ωB97M-V": 1.9, "PBE0-D3(BJ)": 3.8, "r²SCAN-D4": 5.9, "LC-ωPBE-D3(BJ)": -2.6, "ωB97M-V in C-PCM": 2.1}, "log10_of_the_dilute_rate_constant_from_the_separate_reactants_by_ωB97M-V_L_per_mol_s": 1.9}, {"celsius": 80, "barrier_by_ωB97M-V_kJ_per_mol": 74.5, "log10_of_the_rate_per_second_with_1_mol_per_L_of_etchant": {"ωB97M-V": 1.8, "PBE0-D3(BJ)": 4.0, "r²SCAN-D4": 6.3, "LC-ωPBE-D3(BJ)": -1.9, "ωB97M-V in C-PCM": 2.7}}], "net_reaction": {"about": "That bond's reaction with the neutral reagent, between separate molecules in the continuum with no explicit water, each at 1 mol/L but for water, which is pure. The path's own products may differ from these, as by taking up water. Against eight measured equilibria, ωB97M-V's net reactions are 28 kJ/mol (109%) too favourable for the four in which HF replaces a borate's OH, and 6 (47%) off on average for the rest.", "smiles": "OO + O[SiH]1[SiH]2[SiH2][SiH]3[SiH2][SiH]([SiH2]2)[SiH2][SiH]1[SiH2]3 >> O + O[Si]1(O)[SiH]2[SiH2][SiH]3[SiH2][SiH]([SiH2]2)[SiH2][SiH]1[SiH2]3", "free_energy_at_25_C_kJ_per_mol": {"ωB97M-V": -432.5, "PBE0-D3(BJ)": -424.9, "r²SCAN-D4": -428.2, "LC-ωPBE-D3(BJ)": -432.9, "CCSD(T)": -441.9, "ωB97M-V in C-PCM": -430.0}, "energy_without_thermal_terms_by_ωB97M-V_kJ_per_mol": -449.6}, "starts_in_the_search": 8650, "series": ["Si–H on cages cut from silicon, in which what changes is the site", "Si(OH)–H on an edge of a ten-atom cage cut from silicon and capped with H, as on a (100) face with each etchant"], "structures_ang": {"the separate cluster": ["O -1.976 -3.058 0.695", "Si -0.884 -2.355 -0.363", "Si 1.015 -1.841 0.912", "Si 2.613 -0.806 -0.463", "Si 1.733 1.164 -1.385", "Si 1.101 2.618 0.346", "Si -0.516 1.591 1.704", "Si 0.389 -0.368 2.629", "Si -2.395 1.059 0.401", "Si -1.772 -0.402 -1.326", "Si -0.151 0.630 -2.676", "H -2.850 -3.300 0.350", "H -0.534 -3.320 -1.445", "H 1.585 -3.091 1.494", "H 3.022 -1.736 -1.552", "H 3.824 -0.490 0.345", "H 2.763 1.818 -2.243", "H 0.550 3.876 -0.231", "H 2.293 2.974 1.164", "H -0.912 2.523 2.800", "H 1.577 -0.027 3.460", "H -0.615 -1.022 3.514", "H -2.979 2.306 -0.166", "H -3.434 0.418 1.254", "H -2.968 -0.747 -2.151", "H -0.719 1.867 -3.280", "H 0.240 -0.282 -3.787"], "the reactants' complex": ["O 0.705 -2.046 0.232", "Si 0.707 -0.978 -0.982", "H 1.356 -1.523 -2.221", "Si -1.480 -0.336 -1.607", "Si -2.553 0.720 0.192", "Si -1.356 2.639 0.823", "Si -1.304 4.127 -0.991", "Si -0.258 3.104 -2.826", "Si -1.447 1.168 -3.410", "Si 1.928 2.504 -2.222", "Si 1.883 0.994 -0.425", "Si 0.843 2.051 1.394", "O 1.889 -1.656 2.512", "O 2.239 -2.992 2.939", "O 2.241 -4.243 0.324", "O -0.216 -3.793 3.684", "O -1.411 -3.088 1.359", "H 1.369 -3.343 3.282", "H -2.287 -1.531 -2.003", "H -3.947 1.105 -0.171", "H -2.643 -0.210 1.355", "H -2.026 3.296 1.984", "H -2.692 4.528 -1.359", "H -0.564 5.363 -0.612", "H -0.228 4.051 -3.979", "H -0.804 0.534 -4.597", "H -2.836 1.538 -3.803", "H 2.613 1.888 -3.394", "H 2.695 3.729 -1.854", "H 3.292 0.672 -0.043", "H 0.820 1.145 2.576", "H 1.589 3.280 1.791", "H -0.713 -3.575 2.849", "H 1.651 -3.464 0.143", "H 2.466 -4.083 1.260", "H 1.447 -1.800 1.606", "H -0.301 -4.753 3.789", "H -0.629 -2.656 0.889", "H -2.039 -2.367 1.519"], "saddle 1": ["O -1.443 1.587 2.526", "Si -1.147 1.158 0.923", "H -2.009 2.262 0.334", "Si 0.788 1.641 -0.328", "Si 0.000 2.255 -2.458", "Si -1.167 0.470 -3.444", "Si 0.245 -1.401 -3.608", "Si 1.043 -1.999 -1.478", "Si 2.258 -0.139 -0.721", "Si -0.843 -2.572 -0.200", "Si -2.246 -0.714 0.030", "Si -3.007 -0.123 -2.112", "O 0.283 -0.329 1.983", "O -0.303 -0.708 3.273", "O 2.096 -2.387 2.243", "O 0.574 3.369 3.450", "O 2.220 1.137 3.117", "H -1.160 0.874 3.138", "H 1.541 2.802 0.232", "H -0.898 3.442 -2.379", "H 1.139 2.625 -3.347", "H -1.630 0.860 -4.809", "H 1.390 -1.091 -4.511", "H -0.509 -2.534 -4.218", "H 1.943 -3.182 -1.620", "H 3.189 0.240 -1.826", "H 3.105 -0.454 0.458", "H -0.479 -3.153 1.120", "H -1.551 -3.649 -0.955", "H -3.431 -1.087 0.862", "H -3.962 1.018 -2.034", "H -3.726 -1.258 -2.758", "H -0.826 -1.501 3.060", "H 1.528 -3.166 2.337", "H 1.464 -1.644 2.069", "H 1.262 2.672 3.351", "H -0.234 2.904 3.152", "H 1.533 0.584 2.643", "H 2.969 1.190 2.506"], "intermediate 1": ["O 1.435 2.276 -1.410", "Si 0.315 1.315 -0.519", "H -0.780 2.400 -0.738", "Si 0.169 1.433 1.839", "Si -2.000 2.155 2.375", "Si -3.584 0.652 1.511", "Si -3.234 -1.428 2.540", "Si -1.073 -2.204 2.048", "Si 0.474 -0.645 2.885", "Si -0.903 -2.469 -0.280", "Si -1.166 -0.379 -1.311", "Si -3.338 0.355 -0.805", "O 1.565 -0.040 -0.508", "O 2.836 0.266 0.155", "O 4.162 -0.193 -3.919", "O 2.157 -1.519 -2.667", "O 4.029 1.692 -1.871", "H 1.067 3.141 -1.638", "H 1.120 2.414 2.451", "H -2.209 2.240 3.851", "H -2.258 3.519 1.829", "H -4.966 1.126 1.822", "H -4.249 -2.411 2.063", "H -3.406 -1.301 4.017", "H -0.874 -3.522 2.724", "H 0.263 -0.553 4.361", "H 1.856 -1.165 2.687", "H 0.406 -3.095 -0.617", "H -1.960 -3.438 -0.700", "H -1.102 -0.561 -2.796", "H -4.364 -0.637 -1.247", "H -3.650 1.631 -1.510", "H 3.357 0.718 -0.557", "H 3.476 -0.766 -3.489", "H 4.988 -0.696 -3.857", "H 2.304 -2.419 -2.341", "H 1.934 -0.982 -1.858", "H 3.095 2.011 -1.880", "H 4.108 1.079 -2.638"], "saddle 2": ["O -1.983 -0.123 1.188", "Si -1.096 0.847 0.067", "H -0.536 2.223 -0.595", "Si -1.581 -0.180 -1.997", "Si -0.087 0.548 -3.651", "Si 2.109 0.026 -3.009", "Si 2.283 -2.306 -2.811", "Si 0.792 -3.087 -1.174", "Si -1.394 -2.511 -1.808", "Si 1.351 -2.088 0.876", "Si 1.103 0.240 0.705", "Si 2.609 0.993 -0.929", "O -1.928 2.321 0.406", "O -3.326 2.147 1.381", "O -0.409 3.773 2.351", "O -0.140 1.896 4.401", "O -1.102 -0.568 3.707", "H -2.767 0.404 1.466", "H -2.974 0.146 -2.437", "H -0.372 -0.106 -4.961", "H -0.215 2.019 -3.859", "H 3.073 0.507 -4.043", "H 1.981 -2.949 -4.122", "H 3.679 -2.681 -2.442", "H 0.917 -4.572 -1.069", "H -2.355 -3.025 -0.791", "H -1.713 -3.196 -3.095", "H 2.749 -2.473 1.228", "H 0.468 -2.630 1.949", "H 1.497 0.856 2.008", "H 4.010 0.629 -0.566", "H 2.561 2.478 -1.046", "H -3.011 2.624 2.168", "H -0.902 3.327 1.635", "H -0.331 3.094 3.059", "H -0.473 0.992 4.169", "H -0.656 2.160 5.178", "H -1.386 -0.471 2.761", "H -0.446 -1.281 3.704"], "the products' complex": ["O 1.866 1.399 -1.446", "Si 1.226 0.525 -0.172", "H 1.344 4.438 -0.572", "Si 0.959 -1.652 -1.047", "Si -0.223 -2.991 0.474", "Si -2.344 -2.073 0.885", "Si -3.522 -1.956 -1.142", "Si -2.363 -0.591 -2.660", "Si -0.257 -1.551 -3.050", "Si -2.133 1.557 -1.739", "Si -0.921 1.435 0.266", "Si -2.157 0.102 1.747", "O 2.140 0.561 1.149", "O 2.204 3.992 -0.594", "O 2.779 3.008 1.891", "O 4.317 -0.972 1.196", "O 1.440 -0.508 3.487", "H 2.391 3.750 0.350", "H 2.285 -2.289 -1.315", "H 0.531 -3.112 1.752", "H -0.398 -4.368 -0.069", "H -3.092 -2.939 1.844", "H -3.684 -3.322 -1.716", "H -4.886 -1.406 -0.900", "H -3.127 -0.516 -3.941", "H -0.449 -2.909 -3.635", "H 0.486 -0.738 -4.055", "H -3.492 2.134 -1.526", "H -1.428 2.438 -2.713", "H -0.809 2.811 0.842", "H -1.503 0.054 3.087", "H -3.525 0.658 1.955", "H 2.000 2.360 -1.251", "H 2.153 3.273 2.581", "H 2.533 2.058 1.662", "H 3.498 -0.399 1.164", "H 4.000 -1.861 0.979", "H 1.653 -0.106 2.597", "H 0.507 -0.295 3.635"]}, "run_times": ["search by a learned potential (OrbMol-v2) plus a model of solvation (39 atoms): 965 s on 32 vCPUs (Intel Xeon).", "convergence of saddles, with the descents to their ends, by B3LYP-D4 in C-PCM water, in PySCF, 2 runs (39 atoms): 2,079 to 3,230 s each on 32 vCPUs (AMD EPYC).", "relaxation of the lowest candidates by B3LYP-D4 in C-PCM water, in PySCF, 3 runs (39 atoms): 1,132 to 1,395 s each on 32 vCPUs (AMD EPYC).", "vibrations by B3LYP-D4 in C-PCM water, in PySCF, 12 runs (27 to 39 atoms): 805 to 2,904 s each on 32 vCPUs (AMD EPYC, Intel Xeon).", "search by a learned potential (OrbMol-v2) plus a model of solvation, 3 runs (12 to 28 atoms): 56 to 329 s each on 16 vCPUs (AMD EPYC).", "relaxation of the lowest candidates by B3LYP-D4 in C-PCM water, in PySCF, 2 runs (27 to 28 atoms): 231 to 405 s each on 16 vCPUs (AMD EPYC).", "relaxation of the lowest candidates by B3LYP-D4 in C-PCM water, in PySCF, 3 runs (3 to 12 atoms): 17 to 139 s each on 4 vCPUs (AMD EPYC).", "vibrations by B3LYP-D4 in C-PCM water, in PySCF, 3 runs (3 to 12 atoms): 7 to 170 s each on 4 vCPUs (AMD EPYC).", "search by a learned potential (OrbMol-v2) plus a model of solvation, 2 runs (3 to 4 atoms): 10 to 60 s each on 4 vCPUs (AMD EPYC).", "def2-TZVPD single points in PySCF, in four functionals in SMD water, and in ωB97M-V also in C-PCM and a vacuum, 5 runs (39 atoms): 857 to 1,278 s each on 16 vCPUs (AMD EPYC, Intel Xeon).", "def2-TZVPD single points in PySCF, in four functionals in SMD water, and in ωB97M-V also in C-PCM and a vacuum, 2 runs (27 to 28 atoms): 688 to 810 s each on 8 vCPUs (AMD EPYC, Intel Xeon).", "def2-TZVPD single points in PySCF, in four functionals in SMD water, and in ωB97M-V also in C-PCM and a vacuum, 3 runs (3 to 12 atoms): 18 to 158 s each on 4 vCPUs (AMD EPYC, Intel Xeon)."]}